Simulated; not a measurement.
{"formula": "MnNiSb", "space_group": "F-43m", "property": "sound speeds, the Debye temperature, and rough estimates of the thermal conductivity", "method": {"name": "Christoffel's equation for sound, starting from the crystal as relaxed in PBE+U (U = 3.9 eV on Mn and 6.2 eV on Ni)", "program": "dft", "run_in": "PBE+U", "by_quantity": ["Debye temperature, longitudinal speed of sound, transverse speed of sound: PBE+U, from the elastic constants"], "in_general": "The elastic constants, from strained cells in the ground state's own method, give the speeds and the Debye temperature. Cahill's model gives the conductivity of a glass, and Slack's formula a rough one for the crystal, with no scattering calculated and the anharmonicity guessed from Poisson's ratio. In our test on 51 measured crystals, with r²SCAN's elastic constants, Slack's was typically off by a factor of 2.6, either way. The ground state's own program gives the stresses. Our own scripts fit the elastic constants to them, and apply the published formulas."}, "values": {"longitudinal_sound_speed_of_a_polycrystal_in_km/s": 4.55, "shear_sound_speed_of_a_polycrystal_in_km/s": 2.46, "Debye_mean_of_the_sound_speeds_in_km/s": 2.75, "highest_sound_speed_in_any_direction_in_km/s": 4.59, "lowest_sound_speed_in_any_direction_in_km/s": 2.38, "acoustic_impedance_of_a_polycrystal_in_MRayl": 32.1, "Debye_temperature_from_the_elastic_constants_in_K": 310, "least_lattice_thermal_conductivity_at_300_K_by_Cahill's_model_in_W/(m_K)": 0.7, "lattice_thermal_conductivity_at_300_K_by_Slack's_formula_in_W/(m_K)": null}, "structure": {"cell": {"a": 6.048}, "sites": [["Mn", "4a", 0, 0, 0], ["Ni", "4c", 0.25, 0.25, 0.25], ["Sb", "4b", 0.5, 0.5, 0.5]], "relaxed_in": "PBE+U (U = 3.9 eV on Mn and 6.2 eV on Ni)", "starting_structure": "a measured one from the Crystallography Open Database"}, "notes_on_the_results": {"notes": ["Sound, from the elastic constants by the DFT code's PBE+U: in a polycrystal 4.55 km/s lengthwise and 2.46 in shear, from a bulk modulus of 89.0 GPa, a shear modulus of 42.8 GPa and a density of 7.07 g/cm³. Its acoustic impedance is 32.1 MRayl.", "The three waves' speeds in km/s are 4.49, 2.51 and 2.51 along a. Over all directions they range from 2.38 to 4.59.", "Debye temperature: 310 K, from a mean speed of 2.75 km/s, which is over the single crystal's directions and weights the slowest waves most.", "Cahill's model gives 0.70 W/(m K) at 300 K for the conductivity that its lattice would have as a glass, which is roughly the least that it could have.", "In PBE+U it is a metal, whose electrons carry and scatter heat, so Slack's estimate is left out."]}, "run_times": {"this_calculation": ["PBE+U relaxation in a fixed cell for the elastic constants, 2 runs (3 atoms, 17×17×17 k-mesh, spin-polarised): 2.7 min (4 steps) and 3.7 min (5 steps) on 16 vCPUs.", "PBE+U relaxation in a fixed cell for the elastic constants (3 atoms, 17×17×17 k-mesh, spin-polarised, 1 step): 41 s on 4 vCPUs (Intel Xeon).", "Together these used 1.8 vCPU-hours."]}}